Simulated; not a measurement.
{"material": "amorphous SiO₂/largely crystalline HfO₂ with an oxide layer of 75% Cs and 25% Ga", "family": "dipole layers between amorphous silica and largely crystalline hafnia", "design": {"dopant": "Ga", "codopant": "Cs", "share": 75}, "added_cations_1e14_per_cm2": {"Cs": 5.44, "Ga": 1.81}, "method": "Learned potentials made this structure. NEP89 quenched the two films, and PET-MAD relaxed them, and then, with every mass set to 25 u, melted the middle of the stack at 5000 K, held it at 3200 K for 4.5 ps, cooled it to 1400 K in 9 ps and then to 100 K, and relaxed it. r²SCAN at 500 eV (PAW, Γ point, dipole correction) then relaxed it for up to 12 steps, towards 0.12 eV/Å. Atoms tagged 0 stayed where the potentials put them, and those tagged 2 moved as one body. The undoped stacks' and crystalline oxides' values were calculated beforehand in the DFT code, with the same PAW files. A threshold shift is the vacuum step of a blank, which is the same stack with a layer of HfO₂, less this stack's.", "check_against_measurements": "This method missed its check: for six elements, differences between mean shifts were 0.32 V off, where 0.25 was allowed and predicting no change gives 0.44. That supports a large change's direction, and not its size. The other quantities are unchecked. No measured shift was compared for Cs. No measured shift was compared for Ga.", "limits": "There is no silicon channel, gate metal or fixed charge, and the layer was put at the interface by hand. The potentials have no explicit long-range electrostatics. PET-MAD's energies favour large dipoles more than r²SCAN's do, so it probably exaggerates differences between layers. The slab's free faces can set its gap. The melt's height is fixed by an assumed volume for each oxide, which the added thickness mostly repeats.", "note": "This is one small glass. Its step scatters from glass to glass by 0.6 to 1.2 V, depending on the layer, so only the mean of many is a prediction. A state's shares are as the DFT code divides it among the atoms, and another division would give other shares.", "zero_of_the_shifts": "The blank only adds HfO₂ to HfO₂, which should shift nothing, yet its vacuum step lies 0.26 ± 0.05 V from that of the stack with no layer, for an unknown cause. So the zero of these shifts is unsure by about that much, and those from the blank were mostly more negative than the measured ones.", "threshold_shift_of_all_cells_V": {"mean": -1.679, "standard_error": 0.126, "cells": 123, "mean_from_the_stack_with_no_layer": -1.419}, "r2SCAN": {"vacuum_step_hafnia_less_silica_eV": 3.56, "slab_gap_eV": 0.77, "highest_filled_state_shares": {"O": 0.93, "Si": 0.0, "Hf": 0.03, "Cs": 0.04, "Ga": 0.01}, "lowest_empty_state_shares": {"O": 0.73, "Si": 0.26, "Hf": 0.0, "Cs": 0.02, "Ga": 0.0}, "threshold_shift_V": -4.849, "largest_force_left_eV_per_angstrom": 0.335, "dopants": {"Cs": {"effective_coordination_number": 3.6, "oxygen_bond_angstrom": 2.835, "share_of_its_oxygens_on_Si": 0.0, "share_of_its_oxygens_on_Hf": 1.0}, "Ga": {"effective_coordination_number": 4.42, "oxygen_bond_angstrom": 1.893, "share_of_its_oxygens_on_Si": 0.0, "share_of_its_oxygens_on_Hf": 1.0}}, "Si_O_Si_bridges": 48, "oxygens_on_one_Si": 0, "O_O_bonds": 0}, "structure_from_the_learned_potentials": {"cell_angstrom": [10.5, 10.5, 30.0], "elements": "O O O Si O Si Si Si Si O O O Si O O Si O O Si O Si O O Si O Si O Si O Si O O O O O Si O O Si O Si O O O O O O Si O O O O O O O Si O Si Si Si Si O Si O O O O O Si O O O O Hf O Hf Hf O O O O O O O O O Hf Hf O O O Hf O Hf O O O O Hf O Hf O O O Hf O Hf Hf O O O O Hf Hf Hf O Hf Hf O Hf O O O Hf Hf Hf O O O Hf O Hf O O O O O O O O Hf O O O Cs Cs Ga Cs O Cs O O O O O Ga Cs Cs", "tags": "10100111100101111100001100001000111111010101001000010001111010110101010022122122122221112121112222212211211121221221111211112212122111212111122211111111111111", "positions_angstrom": [[2.887, 5.309, 10.151], [8.64, 5.703, 7.55], [2.197, 9.804, 9.223], [5.654, 4.928, 6.741], [6.681, 10.021, 8.85], [5.955, 0.932, 9.092], [0.634, 4.174, 11.826], [2.516, 6.342, 11.354], [1.627, 4.818, 9.208], [6.353, 4.644, 8.187], [8.553, 8.902, 7.432], [1.203, 2.744, 12.299], [1.719, 0.686, 8.532], [8.192, 0.994, 12.06], [8.121, 6.203, 11.924], [9.19, 10.34, 11.442], [4.611, 0.643, 9.983], [0.211, 0.297, 11.805], [2.967, 1.622, 5.962], [2.766, 3.223, 5.651], [8.082, 9.222, 8.93], [2.188, 3.916, 8.02], [7.908, 7.836, 9.78], [1.394, 1.366, 11.438], [8.873, 7.211, 5.403], [7.969, 4.474, 8.397], [9.904, 9.843, 5.391], [2.728, 4.519, 6.605], [9.625, 4.249, 12.371], [0.227, 0.651, 5.932], [0.451, 7.987, 6.773], [4.494, 1.259, 5.469], [7.186, 3.541, 12.088], [9.077, 10.166, 9.834], [8.36, 4.49, 9.953], [2.778, 8.327, 9.375], [1.399, 1.609, 9.84], [6.251, 7.838, 11.831], [8.563, 2.838, 6.009], [2.872, 0.971, 11.962], [8.208, 5.837, 5.98], [6.859, 1.915, 10.026], [2.876, 1.287, 7.556], [5.538, 1.47, 12.271], [8.455, 3.114, 7.623], [5.592, 3.574, 5.875], [1.517, 5.47, 12.327], [9.53, 8.482, 6.219], [0.432, 0.506, 7.548], [6.58, 5.996, 5.932], [1.726, 0.815, 5.27], [1.884, 7.648, 10.606], [4.114, 5.325, 6.866], [0.811, 6.047, 8.559], [7.326, 1.817, 5.594], [7.786, 7.692, 11.382], [4.451, 9.549, 12.21], [4.368, 0.538, 11.582], [4.709, 8.11, 11.526], [1.43, 6.865, 7.307], [6.963, 1.982, 11.632], [1.761, 5.754, 6.156], [8.285, 4.635, 11.542], [0.577, 4.141, 10.22], [8.563, 4.352, 5.324], [3.822, 6.883, 12.171], [5.712, 1.647, 7.708], [4.308, 8.226, 9.954], [5.797, 2.002, 6.137], [8.718, 8.872, 12.065], [2.737, 7.598, 7.937], [9.898, 2.016, 5.628], [8.238, 3.076, 22.916], [9.712, 10.075, 24.301], [4.333, 8.284, 20.734], [9.713, 3.075, 24.301], [1.874, 8.325, 23.198], [6.82, 8.264, 20.878], [0.507, 4.823, 24.669], [2.987, 6.575, 22.913], [9.577, 1.308, 20.962], [5.708, 6.577, 22.719], [8.566, 1.326, 24.73], [3.315, 4.825, 24.727], [8.236, 6.578, 22.917], [4.008, 10.078, 19.036], [5.495, 3.054, 20.612], [2.846, 8.268, 19.268], [0.507, 8.326, 24.672], [7.81, 4.601, 17.29], [5.707, 10.076, 22.72], [5.342, 10.109, 20.55], [6.83, 2.933, 19.047], [0.129, 6.74, 20.481], [0.461, 3.074, 22.713], [5.755, 1.325, 24.676], [2.989, 3.076, 22.913], [8.567, 8.328, 24.73], [4.461, 3.074, 24.303], [4.346, 4.638, 21.197], [7.124, 1.327, 23.205], [3.314, 1.326, 24.726], [3.518, 6.262, 19.48], [2.638, 1.34, 17.14], [7.126, 4.826, 23.203], [6.899, 8.101, 17.5], [5.234, 6.425, 20.677], [0.242, 10.091, 20.595], [0.458, 10.074, 22.714], [6.918, 4.797, 21.044], [0.459, 6.576, 22.714], [8.568, 4.828, 24.729], [7.979, 8.528, 19.224], [7.122, 8.327, 23.206], [1.876, 4.824, 23.198], [1.58, 1.325, 21.017], [5.868, 3.986, 17.377], [2.769, 1.27, 19.036], [8.911, 6.68, 19.031], [4.458, 10.075, 24.304], [1.591, 8.348, 21.093], [6.128, 5.93, 18.926], [1.578, 4.89, 21.093], [8.131, 4.822, 19.308], [1.875, 1.326, 23.197], [9.712, 6.576, 24.301], [9.533, 8.439, 20.749], [5.756, 4.825, 24.674], [4.337, 3.507, 18.812], [4.459, 6.574, 24.304], [5.71, 3.075, 22.719], [8.158, 1.338, 19.58], [1.75, 3.22, 19.181], [6.753, 10.322, 19.13], [3.314, 8.325, 24.725], [3.76, 7.911, 17.442], [0.506, 1.326, 24.669], [6.853, 1.381, 21.142], [1.123, 7.159, 18.825], [9.671, 4.877, 20.658], [0.278, 3.11, 20.583], [2.986, 10.076, 22.914], [8.235, 10.076, 22.917], [5.754, 8.325, 24.678], [0.948, 9.692, 16.456], [8.082, 6.617, 15.43], [2.982, 4.526, 19.893], [4.352, 3.831, 14.044], [1.524, 10.071, 19.06], [8.957, 2.382, 16.091], [9.252, 10.197, 18.888], [5.972, 2.729, 15.96], [5.179, 5.586, 16.326], [9.354, 2.973, 19.024], [4.324, 1.442, 20.621], [5.371, 7.038, 17.495], [2.122, 5.302, 16.898], [5.142, 10.452, 16.386]]}, "structure_after_r2SCAN": {"cell_angstrom": [10.5, 10.5, 30.0], "elements": "O O O Si O Si Si Si Si O O O Si O O Si O O Si O Si O O Si O Si O Si O Si O O O O O Si O O Si O Si O O O O O O Si O O O O O O O Si O Si Si Si Si O Si O O O O O Si O O O O Hf O Hf Hf O O O O O O O O O Hf Hf O O O Hf O Hf O O O O Hf O Hf O O O Hf O Hf Hf O O O O Hf Hf Hf O Hf Hf O Hf O O O Hf Hf Hf O O O Hf O Hf O O O O O O O O Hf O O O Cs Cs Ga Cs O Cs O O O O O Ga Cs Cs", "tags": "10100111100101111100001100001000111111010101001000010001111010110101010022122122122221112121112222212211211121221221111211112212122111212111122211111111111111", "positions_angstrom": [[2.925, 5.311, 10.115], [8.64, 5.703, 7.55], [2.185, 9.786, 9.178], [5.654, 4.928, 6.741], [6.681, 10.021, 8.85], [5.958, 0.935, 9.113], [0.601, 4.2, 11.842], [2.577, 6.313, 11.364], [1.642, 4.825, 9.224], [6.353, 4.644, 8.187], [8.553, 8.902, 7.432], [0.95, 2.692, 12.304], [1.719, 0.686, 8.532], [8.273, 0.976, 11.993], [7.871, 6.221, 11.861], [9.248, 10.293, 11.423], [4.602, 0.66, 9.974], [0.289, 0.186, 11.787], [2.967, 1.622, 5.962], [2.766, 3.223, 5.651], [8.082, 9.222, 8.93], [2.188, 3.916, 8.02], [7.893, 7.836, 9.756], [1.372, 1.369, 11.446], [8.873, 7.211, 5.403], [7.969, 4.474, 8.397], [9.904, 9.843, 5.391], [2.728, 4.519, 6.605], [9.608, 4.489, 12.336], [0.227, 0.651, 5.932], [0.451, 7.987, 6.773], [4.494, 1.259, 5.469], [7.224, 3.499, 12.065], [9.117, 10.146, 9.798], [8.357, 4.509, 9.942], [2.785, 8.318, 9.391], [1.374, 1.594, 9.829], [6.244, 8.126, 11.777], [8.563, 2.838, 6.009], [2.905, 1.187, 11.932], [8.208, 5.837, 5.98], [6.866, 1.914, 10.024], [2.876, 1.287, 7.556], [5.608, 1.377, 12.269], [8.455, 3.114, 7.623], [5.592, 3.574, 5.875], [1.602, 5.417, 12.323], [9.53, 8.482, 6.219], [0.432, 0.506, 7.548], [6.58, 5.996, 5.932], [1.726, 0.815, 5.27], [1.912, 7.613, 10.605], [4.114, 5.325, 6.866], [0.811, 6.047, 8.559], [7.326, 1.817, 5.594], [7.736, 7.74, 11.377], [4.226, 9.578, 12.163], [4.353, 0.582, 11.588], [4.684, 8.176, 11.528], [1.43, 6.865, 7.307], [7.009, 1.95, 11.646], [1.761, 5.754, 6.156], [8.21, 4.68, 11.55], [0.607, 4.143, 10.225], [8.563, 4.352, 5.324], [3.882, 6.883, 12.132], [5.712, 1.647, 7.708], [4.317, 8.247, 9.929], [5.797, 2.002, 6.137], [8.775, 8.837, 12.019], [2.737, 7.598, 7.937], [9.898, 2.016, 5.628], [8.718, 3.737, 22.556], [10.192, 10.736, 23.94], [4.814, 8.946, 20.397], [10.193, 3.736, 23.94], [2.354, 8.986, 22.837], [7.292, 8.911, 20.527], [0.987, 5.484, 24.308], [3.467, 7.236, 22.553], [10.065, 1.966, 20.632], [6.188, 7.238, 22.359], [9.046, 1.988, 24.369], [3.795, 5.486, 24.367], [8.716, 7.24, 22.557], [4.499, 10.726, 18.682], [5.979, 3.725, 20.257], [3.35, 8.931, 18.938], [0.987, 8.987, 24.311], [8.359, 5.265, 16.931], [6.187, 10.737, 22.359], [5.832, 10.774, 20.226], [7.339, 3.598, 18.686], [0.629, 7.386, 20.131], [0.941, 3.736, 22.352], [6.236, 1.986, 24.316], [3.47, 3.737, 22.552], [9.047, 8.989, 24.369], [4.941, 3.735, 23.943], [4.814, 5.296, 20.814], [7.605, 1.988, 22.844], [3.794, 1.987, 24.366], [4.016, 6.941, 19.089], [3.158, 1.972, 16.735], [7.606, 5.487, 22.843], [7.454, 8.736, 17.135], [5.722, 7.087, 20.338], [0.728, 10.748, 20.236], [0.938, 10.735, 22.354], [7.388, 5.455, 20.677], [0.939, 7.237, 22.354], [9.048, 5.489, 24.368], [8.48, 9.19, 18.938], [7.603, 8.988, 22.846], [2.356, 5.485, 22.837], [2.07, 1.974, 20.596], [6.42, 4.64, 16.996], [3.254, 1.91, 18.714], [9.42, 7.329, 18.683], [4.938, 10.736, 23.944], [2.078, 9.01, 20.693], [6.643, 6.608, 18.574], [2.068, 5.559, 20.689], [8.623, 5.474, 19.0], [2.355, 1.987, 22.836], [10.192, 7.237, 23.94], [10.015, 9.094, 20.392], [6.236, 5.486, 24.313], [4.856, 4.204, 18.393], [4.939, 7.235, 23.943], [6.191, 3.736, 22.358], [8.652, 1.998, 19.27], [2.264, 3.868, 18.802], [7.246, 10.957, 18.797], [3.794, 8.986, 24.365], [4.292, 8.596, 17.045], [0.987, 1.987, 24.308], [7.302, 2.034, 20.773], [1.603, 7.829, 18.42], [10.149, 5.537, 20.33], [0.783, 3.775, 20.236], [3.466, 10.737, 22.553], [8.715, 10.738, 22.556], [6.235, 8.986, 24.318], [1.799, 10.238, 16.013], [9.372, 7.413, 15.759], [3.481, 5.194, 19.493], [4.083, 3.35, 14.61], [2.012, 10.727, 18.655], [9.607, 3.017, 15.937], [9.743, 10.863, 18.553], [6.54, 3.303, 15.644], [5.611, 6.225, 16.018], [9.856, 3.631, 18.699], [4.785, 2.116, 20.211], [5.909, 7.672, 17.136], [2.685, 6.154, 16.501], [5.911, 10.991, 16.213]]}, "run_times": ["melt and quench of 2 cells with the learned potential PET-MAD, 64 runs (158 atoms): 3,193 to 6,081 s each on 4 vCPUs (AMD EPYC).", "r²SCAN relaxation, 125 runs (158 atoms): 126 to 1,366 s each on 16 vCPUs (AMD EPYC, Intel Xeon).", "HSE06 single point, 4 runs (158 atoms): 643 to 978 s each on 16 vCPUs (AMD EPYC, Intel Xeon)."]}